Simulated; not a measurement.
{"formula": "TlCaF5", "space_group": "C2/c", "property": "orbital make-up of the electronic states", "method": {"name": "r²SCAN, with Löwdin's projections of the states", "program": "our DFT code", "known_error": "In our tests on 61 crystals, our DFT code and VASP agreed within 0.05 eV on a centre and 1 point on a share nine times in ten, but another choice of orbitals often changes a share by 10 to 60% of itself, and typically moves a centre by 0.1 eV, or by 0.3 for an early metal's d and 0.7 for a metal's p."}, "notes": ["Our DFT code projects the states on free atoms' orbitals, made orthogonal by Löwdin's method, and our own script averages over energy, so counts and shares are approximate.", "A shell's centre is the mean energy of the middle 80% of its filled states, over all its element's atoms, and its marks are the means around their 10% and 90% points. Its count includes its share of the bonds, so a formally empty shell has one too.", "What a shell has below the lowest energy that is counted, as in the 2s bands of N, O and F, is left out, so its count can be short.", "Energies are from the valence-band top, and states are counted down to −12 eV, or −17 for Tl 6s. A shell may have gaps between its marks, so its centre is a mean and needn't be a level. Weight in a distant band can pull a mark far out, and the centre too.", "The shares of the highest filled and the lowest empty state are means over any states that are degenerate with them. Those within 0.3 eV can differ, since a flatter band nearby can outweigh that state.", "The rest of the states lies in shells that aren't named, such as most elements' outer s, or in no orbital, as between the atoms. Most metals' empty p shells aren't projected on, so their neighbours' counts and shares take in part of that weight.", "The empty d shell of Ca is projected on for the shares, and not for the counts.", "The d shell of Ca is wide enough to take in part of the neighbours' states, so its weight in the filled states can be too high.", "These states are calculated without spin–orbit coupling, which would split Tl 6p.", "The remaining notes are on the crystal's structure and ground state.", "The gap of a halide in r²SCAN is typically 25 to 35% too narrow, by our tests."], "structure": {"cell": {"a": 9.251, "b": 7.006, "c": 7.896, "beta": 112.83}, "sites": [["Tl", "4e", 0, 0.4588, 0.25], ["Ca", "4a", 0, 0, 0], ["F", "4e", 0, 0.1397, 0.25], ["F", "8f", 0.0169, 0.3188, 0.9567], ["F", "8f", 0.2429, 0.4515, 0.3538]], "relaxed_in": "r²SCAN", "starting_structure": "a calculated one from the Alexandria database"}, "values": {"filled_shells": {"Tl 6s": {"electrons_per_atom": 0.6, "centre_eV": -4.15, "lower_mark_eV": -4.4, "upper_mark_eV": -3.7}, "Tl 6p": {"electrons_per_atom": 0.5, "centre_eV": -2.04, "lower_mark_eV": -2.5, "upper_mark_eV": -1.0}, "F 2p": {"electrons_per_atom": 5.7, "centre_eV": -1.08, "lower_mark_eV": -2.8, "upper_mark_eV": -0.3}}, "shares_within_0.3_eV_of_the_valence_band_top_percent": {"F 2p": 92, "Ca 3d": 1, "the rest": 7}, "shares_within_0.3_eV_of_the_conduction_band_bottom_percent": {"Tl 6s": 49, "F 2p": 24, "Tl 6p": 1, "Ca 3d": 1, "the rest": 25}, "shares_of_the_highest_filled_state_percent": {"F 2p": 88, "the rest": 11}, "shares_of_the_lowest_empty_state_percent": {"Tl 6s": 47, "F 2p": 22, "Ca 3d": 1, "the rest": 31}}, "ground_state": {"method": "r²SCAN", "program": "our DFT code", "energy_above_hull_meV_per_atom": 63, "magnetic_order": "none"}, "notes_on_the_results": {"notes": ["The remaining notes are on the crystal's structure and ground state.", "Another structure of this formula, one built by analogy in space group P2_1/c, lies 7 meV per atom below the crystal."]}, "run_times": {"this_property": ["Our DFT code, r²SCAN single point with density of states, 2 runs (14 atoms, 100 k-points, 800-point k-mesh for the density of states): 16 to 33 s each on 16 vCPUs.", "Of these, the runs added for the analysis of the shells (methods run: r²SCAN) used 8.8 vCPU-minutes.", "Of these, the runs added for the analysis of the band edges (methods run: r²SCAN) used 4.3 vCPU-minutes.", "A calculation may also rest on runs that weren't added for it."]}}